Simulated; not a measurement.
{"formula": "Ca3BN3", "space_group": "P4/mmm", "property": "relaxed structure and formation energy", "method": {"name": "r²SCAN", "program": "dft", "known_error": "On compounds other than oxides and halides in our tests, it missed measured formation enthalpies by 0.06 eV per atom and volumes by 1.6% on average. Its competing phases and elements may have used any of our builds. Put on one zero, their energies agreed within 0.13 meV per atom in nine of ten, but about one magnetic run in fifty ended in another state."}, "notes": ["A learned potential took the relaxation's first steps, and DFT finished it. No distortion of lower symmetry was looked for, except any that an order of spins or orbitals brings, so the crystal may be unstable against one.", "The hull is built from a list of measured and predicted phases of these elements, in the same method. Most of those were relaxed by a learned potential and then loosely by DFT, which in a few left the potential's cell as it was.", "A label such as Ca1 counts that element's sites, in the structure's order.", "The formation energy is relative to fcc Ca, α-rhombohedral B and N₂ molecules."], "structure": {"cell": {"a": 3.548, "c": 8.108}, "sites": [["Ca", "1a", 0, 0, 0], ["Ca", "2h", 0.5, 0.5, 0.2771], ["B", "1b", 0, 0, 0.5], ["N", "1c", 0.5, 0.5, 0], ["N", "2g", 0, 0, 0.334]], "relaxed_in": "r²SCAN", "before_relaxation": {"source": "a measured one from the Crystallography Open Database", "space_group": "P4/mmm", "cell": {"a": 3.549, "c": 8.214}, "sites": [["Ca", "1a", 0, 0, 0], ["Ca", "2h", 0.5, 0.5, 0.2778], ["B", "1b", 0, 0, 0.5], ["N", "1c", 0.5, 0.5, 0], ["N", "2g", 0, 0, 0.3354]]}}, "values": {"formation_energy_eV_per_atom": -1.268, "energy_above_hull_meV_per_atom": 0, "cohesive_energy_eV_per_atom": 5.1, "band_gap_eV": 0.88, "gap_is_direct": false, "least_direct_gap_eV": 0.9, "density_g_per_cm3": 2.82, "volume_Å3_per_atom": 14.58, "magnetic_order": "none", "dimensions_of_bonding": 3, "is_polar": false, "nearest_neighbours_Å": {"B–N": 1.35, "Ca–N": 2.25}, "neighbours": {"Ca1": "6 N (4 at 2.51 and 2 at 2.71 Å) [CaN₆ octahedron]", "Ca2": "5 N (1 at 2.25 and 4 at 2.55 Å) [CaN₅ square pyramid]", "B": "2 N at 1.35 Å (180° apart)", "N1": "6 Ca (2 at 2.25 and 4 at 2.51 Å)", "N2": "1 B at 1.35 Å and 5 Ca (4 at 2.55 and 1 at 2.71 Å)"}, "shortest_distances_of_other_pairs_Å": {"Ca–Ca": 3.37}, "lowest_mixture_of_other_formulas": [{"formula": "Ca3B2N4", "space_group": "Cmce", "share_of_atoms": 0.643, "formation_energy_eV_per_atom": -1.361, "structure_is_from": "the Materials Project"}, {"formula": "Ca3N2", "space_group": "Ia-3", "share_of_atoms": 0.357, "formation_energy_eV_per_atom": -0.953, "structure_is_from": "the Materials Project"}], "energy_above_that_mixture_meV_per_atom": -53}, "measured": ["Measured at an unlisted temperature: a = 3.549 Å and c = 8.214 Å (Häberlen et al., Zeitschrift für anorganische und allgemeine Chemie, 2002; COD 1511018). The relaxed volume is 1.4% smaller. In the measured cell, the relaxed fractional coordinates put every atom within 0.02 Å of its measured place.", "Measured: volume 14.78 Å³/atom (diffraction)."], "notes_on_the_results": {"notes": ["Through its 6 N, Ca1 shares edges with 12 Ca, and corners with 4 Ca (Ca–N–Ca 180°). Through its 5 N, Ca2 shares edges with 8 Ca, and corners with 5 Ca (Ca–N–Ca 159 to 180°). That count leaves out B.", "Learned potentials relaxed some other structures of this formula and put them higher, and DFT didn't calculate them. The nearest is in space group P6_3/m, and is estimated to lie about 80 meV per atom higher.", "The relaxed crystal is itself among the listed phases, one from the Materials Project, and the Materials Project or the COD lists a sample in its space group.", "No moments survive from a start with parallel spins.", "The band gap is indirect, from Z to Γ. The least direct gap lies at Γ.", "At its size, the gap in r²SCAN is typically 20 to 40% too narrow, by our tests, and can be under half the real one."]}, "run_times": {"relaxation_and_ground_state": ["r²SCAN single point, 2 runs (7 atoms): 8 s (100 k-points, spin-polarised) and 8 s (384 k-points) on 4 vCPUs (AMD EPYC).", "r²SCAN relaxation (7 atoms, 192 k-points, 5 steps): 9 s on 4 vCPUs (AMD EPYC).", "r²SCAN single point with band energies, 2 runs (7 atoms, 216 k-points): 6 s (bands at 6 k-points) and 11 s (bands at 127 k-points) on 4 vCPUs (AMD EPYC).", "Together these used 2.8 vCPU-minutes."]}}